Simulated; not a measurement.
{"formula": "C16H13NO3S2", "space_group": "P2_1", "property": "spin–orbit splittings at the band edges", "method": {"name": "r²SCAN with spin–orbit coupling", "program": "dft", "known_error": "In our tests on 11 semiconductors with no atom heavier than tellurium, r²SCAN's split-off energies were typically 5% under the measured ones (in Carrier and Wei, arXiv:cond-mat/0403409), while its gaps are usually too narrow, and its spin splittings have had only one test against measurement (Sakano et al., arXiv:1205.3005)."}, "notes": ["The bands, and so the gap, were made self-consistent with spin–orbit coupling, with no atom moved.", "Coordinates of k are in the reciprocal axes of the conventional cell.", "The remaining notes are on the crystal's structure and ground state.", "In a crystal of molecules, the gap in r²SCAN+rVV10 was typically 35 to 45% narrower than by G₀W₀ in our tests."], "structure": {"cell": {"a": 10.339, "b": 5.606, "c": 12.376, "beta": 105.2}, "sites": [["C", "2a", 0.011, 0.0069, 0.1634], ["C", "2a", 0.0216, 0.3265, 0.9152], ["C", "2a", 0.0878, 0.6684, 0.8248], ["C", "2a", 0.1531, 0.3026, 0.9815], ["C", "2a", 0.1789, 0.0393, 0.7296], ["C", "2a", 0.22, 0.6485, 0.8921], ["C", "2a", 0.2508, 0.4611, 0.9697], ["C", "2a", 0.3002, 0, 0.801], ["C", "2a", 0.3004, 0.7216, 0.3687], ["C", "2a", 0.3147, 0.672, 0.2621], ["C", "2a", 0.3249, 1, 0.5328], ["C", "2a", 0.3297, 0.8079, 0.8826], ["C", "2a", 0.344, 0.9397, 0.4196], ["C", "2a", 0.3734, 0.8385, 0.2061], ["C", "2a", 0.4015, 0.1063, 0.3626], ["C", "2a", 0.4168, 0.0565, 0.2567], ["H", "2a", 0.0554, 0.702, 0.076], ["H", "2a", 0.1122, 0.0222, 0.2169], ["H", "2a", 0.1141, 0.0216, 0.4757], ["H", "2a", 0.1792, 0.1575, 0.0411], ["H", "2a", 0.255, 0.5914, 0.4124], ["H", "2a", 0.28, 0.5026, 0.2227], ["H", "2a", 0.3282, 0.8381, 0.5831], ["H", "2a", 0.3545, 0.4409, 0.0173], ["H", "2a", 0.383, 0.117, 0.7985], ["H", "2a", 0.3866, 0.7997, 0.1237], ["H", "2a", 0.4029, 0.1228, 0.5774], ["H", "2a", 0.434, 0.2763, 0.4022], ["H", "2a", 0.4628, 0.1852, 0.213], ["O", "2a", 0.0217, 0.3186, 0.5873], ["O", "2a", 0.2623, 0.4371, 0.6618], ["O", "2a", 0.4449, 0.7783, 0.9414], ["N", "2a", 0.1946, 0.1216, 0.5172], ["S", "2a", 0.0343, 0.8828, 0.721], ["S", "2a", 0.1621, 0.2582, 0.6223]], "relaxed_in": "r²SCAN+rVV10", "starting_structure": "a measured one from the Crystallography Open Database"}, "values": {"r²SCAN_gap_without_the_coupling_eV": 2.7, "r²SCAN_gap_with_the_coupling_eV": 2.7, "valence_top_at": "near k = (0.5, 0.46, −0.5)", "conduction_bottom_at": "near k = (0, 0.42, 0)", "valence_spin_splitting_meV": 0, "conduction_spin_splitting_meV": 0}, "ground_state": {"method": "r²SCAN+rVV10", "program": "dft", "energy_above_hull_meV_per_atom": 234, "magnetic_order": "none"}, "notes_on_the_results": {"notes": ["Without the coupling, neither edge is a threefold level that lies clear of the other bands, so no split-off energy is given.", "Spins at the valence edge: the band's two branches lie within 1 meV of each other. The edge lies 0.047 Å⁻¹ from the zone-boundary point k = (0.5, 0.5, −0.5), where time reversal makes them meet, and 2.2 meV higher than the band there. That is more than the splitting, so the edge has been moved by something else, and no linear coefficient describes it.", "Spins at the conduction edge: the band's two branches lie within 1 meV of each other. The edge lies 0.093 Å⁻¹ from the zone-boundary point k = (0, 0.5, 0), where time reversal makes them meet, and 11 meV lower than the band there. That is more than the splitting, so the edge has been moved by something else, and no linear coefficient describes it.", "The remaining notes are on the crystal's structure and ground state.", "Its volume ends 7% smaller than in the measured structure from which it began. The calculation leaves out thermal and zero-point expansion."]}, "run_times": {"this_property": ["r²SCAN single point, 2 runs (70 atoms): 15 s (18 k-points) and 57 s (60 k-points) on 16 vCPUs (Intel Xeon).", "r²SCAN single point with band energies, 4 runs (70 atoms, 18 k-points): from 34 s (bands at 32 k-points) to 99 s (bands at 53 k-points) on 16 vCPUs, summing to 3.9 min.", "r²SCAN+SOC single point with band energies (70 atoms, 18 k-points, with a search for the band edges over many further k-points): 5.3 min on 16 vCPUs (Intel Xeon).", "Together these used 2.8 vCPU-hours."]}}